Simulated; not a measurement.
{"formula": "RuGe", "space_group": "Pnma", "property": "Bader charges", "method": {"name": "r²SCAN, with Bader's analysis of the density", "program": "our DFT code", "known_error": "In our tests on over 100 crystals, our DFT code's and VASP's mean charges of an element differed by 0.01 e in the median, and by about 0.3 e at most, in perchlorates, where our DFT code's match a calculation with all the electrons."}, "notes": ["A Bader charge is not an oxidation state: in a salt it's usually smaller, and in an alloy it also counts how the atoms share the space.", "Our own script averages the atoms' charges, and gives any maximum of the density on a bond between two like atoms of a non-metal or metalloid to those atoms.", "Electrons between the atoms, as in an electride, count as an atom's unless the density has a maximum there."], "caution": "The crystal's structure or ground state is in some doubt; see the notes after the results.", "values": {"mean_charges_e": {"Ru": -0.26, "Ge": 0.26}, "mean_basin_volumes_Å3": {"Ru": 16.0, "Ge": 13.4}}, "structure": {"cell": {"a": 5.929, "b": 3.074, "c": 6.455}, "sites": [["Ru", "4c", 0.0085, 0.25, 0.1968], ["Ge", "4c", 0.1901, 0.25, 0.5562]], "relaxed_in": "r²SCAN", "starting_structure": "a calculated one from the Alexandria database"}, "ground_state": {"method": "r²SCAN", "program": "our DFT code", "energy_above_hull_meV_per_atom": 56, "magnetic_order": "none"}, "notes_on_the_results": {"notes": ["The remaining notes are on the crystal's structure and ground state.", "Another structure of this formula, one from the Materials Project in space group P2_13, lies 49 meV per atom below the crystal."]}, "run_times": {"this_property": ["Our DFT code, r²SCAN single point with Bader charges (8 atoms, 720 k-points): 38 s on 4 vCPUs (AMD EPYC)."]}}